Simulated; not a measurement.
{"formula": "MgP2O6", "space_group": "C2/c", "property": "dielectric response", "method": {"name": "r²SCAN perturbation theory, at 0 K", "program": "dft", "known_error": "In our tests against measurements, in r²SCAN, electronic permittivities of main-group and closed-shell compounds were typically 4% too high (65 crystals), and static ones under 20 were 4% off (85, mostly measured at room temperature)."}, "notes": ["The indices and the reflectance, at normal incidence, hold well below the gap and above the vibrations, and the polarisability is by Clausius and Mossotti's relation. A single permittivity is a mean over directions, and the single index and the reflectance follow from the mean electronic permittivity. The principal indices are listed lowest first, and the birefringence is their spread.", "Tensors have x along a and y in the plane of a and b, and a Born tensor is that of the atom at its site's listed position, with a row for each direction of the field. An element's sites are numbered in the structure's order.", "The listed frequencies are harmonic, at Γ and transverse, with each degenerate set given once. Stability away from Γ wasn't calculated.", "The remaining notes are on the crystal's structure and ground state.", "The gap in r²SCAN is typically 20 to 30% too narrow, by our tests."], "structure": {"cell": {"a": 11.749, "b": 8.261, "c": 9.982, "beta": 119.04}, "sites": [["Mg", "4c", 0.25, 0.25, 0], ["Mg", "4e", 0, 0.5526, 0.25], ["P", "8f", 0.0088, 0.2383, 0.4768], ["P", "8f", 0.1972, 0.0096, 0.6967], ["O", "8f", 0.0289, 0.3809, 0.4033], ["O", "8f", 0.0493, 0.2588, 0.9185], ["O", "8f", 0.0759, 0.1072, 0.1517], ["O", "8f", 0.1444, 0.146, 0.5665], ["O", "8f", 0.2016, 0.4191, 0.8246], ["O", "8f", 0.2333, 0.0795, 0.8474]], "relaxed_in": "r²SCAN", "starting_structure": "a calculated one from the Materials Project"}, "values": {"static_permittivity": 5.38, "electronic_permittivity": 2.47, "ionic_permittivity": 2.92, "refractive_index": 1.57, "principal_refractive_indices": [1.547, 1.581, 1.585], "birefringence": 0.038, "reflectance_below_the_gap": 0.049, "electronic_polarisability_Å3_per_formula_unit": 8.31, "static_permittivity_tensor": [[5.4, 0, 0.68], [0, 5.6, 0], [0.68, 0, 5.16]], "electronic_permittivity_tensor": [[2.43, 0, 0.05], [0, 2.51, 0], [0.05, 0, 2.47]], "born_charges_e": [{"site": "Mg1", "mean": 2.24, "tensor": [[2.29, 0.13, -0.2], [0.01, 2.17, -0.02], [-0.3, 0.34, 2.26]]}, {"site": "Mg2", "mean": 2.41, "tensor": [[2.41, 0, -0.17], [0, 2.42, 0], [0, 0, 2.38]]}, {"site": "P1", "mean": 3.47, "tensor": [[3.27, 0.26, 0.31], [-0.34, 3.78, 0.14], [0.33, -0.22, 3.37]]}, {"site": "P2", "mean": 3.46, "tensor": [[3.28, -0.43, 0.46], [0.17, 3.59, 0.13], [0.41, 0.17, 3.52]]}, {"site": "O1", "mean": -1.45, "tensor": [[-1.18, -0.35, 0.21], [-0.29, -1.82, 0.46], [0.17, 0.47, -1.35]]}, {"site": "O2", "mean": -1.53, "tensor": [[-1.81, -0.08, 0.29], [-0.32, -1.3, 0.33], [0.3, 0.15, -1.5]]}, {"site": "O3", "mean": -1.66, "tensor": [[-1.5, 0.74, -0.56], [0.76, -1.99, 0.8], [-0.55, 0.77, -1.49]]}, {"site": "O4", "mean": -1.63, "tensor": [[-1.34, 0.57, -0.61], [0.47, -1.81, 0.83], [-0.57, 0.86, -1.76]]}, {"site": "O5", "mean": -1.56, "tensor": [[-2.02, -0.51, 0.05], [-0.36, -1.42, 0.24], [-0.13, 0.1, -1.23]]}, {"site": "O6", "mean": -1.43, "tensor": [[-1.07, 0.1, 0.04], [0.12, -1.35, -0.48], [0.19, -0.59, -1.88]]}], "infrared_active_frequencies_cm-1": [100, 110, 131, 162, 163, 183, 206, 211, 221, 239, 244, 258, 266, 293, 299, 320, 327, 328, 332, 333, 341, 353, 357, 365, 388, 393, 415, 419, 471, 477, 504, 512, 520, 539, 554, 577, 587, 598, 710, 711, 738, 739, 1009, 1024, 1025, 1037, 1097, 1111, 1121, 1121, 1296, 1297, 1306, 1342], "permittivity_that_each_adds": [0.05, 0.01, 0.0, 0.01, 0.04, 0.03, 0.12, 0.0, 0.03, 0.02, 0.04, 0.04, 0.01, 0.32, 0.04, 0.06, 0.03, 0.07, 0.33, 0.0, 0.02, 0.06, 0.0, 0.25, 0.07, 0.06, 0.01, 0.11, 0.02, 0.0, 0.17, 0.17, 0.04, 0.01, 0.05, 0.0, 0.01, 0.0, 0.03, 0.0, 0.03, 0.02, 0.19, 0.02, 0.0, 0.12, 0.05, 0.0, 0.0, 0.0, 0.01, 0.0, 0.08, 0.03], "other_optical_frequencies_cm-1": [83, 95, 101, 114, 146, 175, 175, 196, 205, 213, 218, 240, 248, 248, 296, 302, 305, 323, 332, 355, 357, 386, 395, 412, 414, 439, 451, 456, 457, 504, 547, 570, 575, 597, 607, 664, 680, 789, 814, 915, 915, 1054, 1061, 1068, 1081, 1144, 1163, 1286, 1299, 1327, 1347], "highest_polar_longitudinal_frequency_cm-1": 1380}, "measured": ["Measured on Mg(PO3)2 (amorphous): refractive index 1.4974 (at 546.1 nm).", "Measured on Mg(PO3)2 (amorphous): refractive index 1.4974 (at 546.06 nm, melt-quenched glass)."], "ground_state": {"method": "r²SCAN", "program": "dft", "energy_above_hull_meV_per_atom": 0, "magnetic_order": "none"}, "notes_on_the_results": {"notes": ["Of the 2.92 that the ions add to the mean permittivity, 0.33 comes from the vibration at 332 cm⁻¹ (kinetic energy 73% Mg and 26% O), 0.32 from that at 293 cm⁻¹ (55% O and 38% Mg) and 0.25 from that at 365 cm⁻¹ (52% Mg and 45% O). The lowest vibration that adds 0.1 or more is at 206 cm⁻¹ (76% O and 18% Mg), and adds 0.12. The polar vibrations' mean frequency, weighted by what each adds and taken over inverse squares, is 353 cm⁻¹. That leaves out those under 163 cm⁻¹, which together add only 0.07.", "The lowest optical vibration's kinetic energy is 90% O, and the highest one's 59% O and 41% P.", "The structure's symmetry forbids piezoelectricity."]}, "run_times": {"this_property": ["r²SCAN DFPT Γ-point phonons, permittivity and Born charges with their ground state (36 atoms, 30 k-points, further k-points of its own for the field's response): 94 s on 16 vCPUs (AMD EPYC)."]}}